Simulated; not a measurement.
{"formula": "Co2B", "space_group": "Pnma", "property": "plasma frequency and Fermi velocity", "method": {"name": "r²SCAN", "program": "The DFT code and BoltzTraP2 26.3.1", "known_error": "In our tests on 28 metals, its plasma frequencies missed the measured ones by 13% in the median and were mostly too high, most of all in the magnets Fe and FeSn, at 1.7 and 2.6 times the measured."}, "notes": ["BoltzTraP2 interpolated the bands from 812 irreducible k-points. The sums over the Fermi surface are at 300 K, without spin–orbit coupling. The plasma frequency is Drude's, unscreened. All electrons are taken to have one mean free path λ, which isn't calculated. Correlations that make electrons heavier are left out.", "These are the figures of the magnetic order that is given, and can change much with that order.", "The remaining notes are on the crystal's structure and ground state.", "r²SCAN puts the magnetic metals Cr, Fe and Co too low in energy beside many of their compounds, so one that has been made can seem unstable, most of all where that element is among its competing phases.", "r²SCAN can give a metal moments that are too large, or that the real one lacks, and can choose the wrong order."], "caution": "The crystal's structure or ground state is in some doubt; see the notes after the results.", "structure": {"cell": {"a": 5.15, "b": 3.302, "c": 6.127}, "sites": [["Co", "4c", 0.02, 0.25, 0.1723], ["Co", "4c", 0.1489, 0.25, 0.5659], ["B", "4c", 0.2534, 0.25, 0.8847]], "relaxed_in": "r²SCAN", "starting_structure": "a calculated one from the Alexandria database"}, "values": {"plasma_frequency_eV": 3.93, "rms_fermi_velocity_1e5_m_per_s": 2.46, "resistivity_times_mean_free_path_1e-16_ohm_m2": 9.81, "lowest_plasma_frequency_eV": 3.33, "highest_plasma_frequency_eV": 4.36, "resistivity_times_mean_free_path_along_best_axis_1e-16_ohm_m2": 7.98, "resistivity_times_mean_free_path_along_worst_axis_1e-16_ohm_m2": 13.1, "spin_polarisation_of_current_percent": 52}, "ground_state": {"method": "r²SCAN", "program": "dft", "energy_above_hull_meV_per_atom": 104, "magnetic_order": "ferromagnetic"}, "notes_on_the_results": {"notes": ["The plasma frequency is 4.36 eV along b, 4.04 along c and 3.33 along a, with a root mean square of 3.93.", "The resistivity times λ is 7.98 × 10⁻¹⁶ Ω m² along b, 9.63 along c and 13.1 along a, with a harmonic mean of 9.81.", "The mean plasma frequency is 3.43 eV for the majority spin and 1.93 eV for the minority spin, which add in squares. In these sums the two spins have 0.20 and 0.65 states per eV and atom, with root-mean-square velocities of 4.37 and 1.38 × 10⁵ m/s. With one relaxation time, the current's spin polarisation is 52%, in favour of the majority spin.", "The remaining notes are on the crystal's structure and ground state.", "Another structure of this formula, a measured one (COD 1511063) in space group I4/mcm, lies 95 meV per atom below the crystal."]}, "run_times": {"this_property": ["r²SCAN single point with band energies, 6 runs (12 atoms, 840 k-points, spin-polarised): from 15 s (bands at 132 k-points) to 30 s (bands at 406 k-points) on 16 vCPUs (AMD EPYC), summing to 2.3 min.", "BoltzTraP2, band interpolation and Boltzmann transport, 3 runs (12 atoms): from 8 s (16 bands, 132 irreducible k-points) to 13 s (17 bands, 812 irreducible k-points) on 4 vCPUs (Intel Xeon), summing to 30 s.", "Together these used 38 vCPU-minutes."]}}